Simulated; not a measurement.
{"formula": "Ni4Au2Si7", "space_group": "C2/m", "property": "plasma frequency and Fermi velocity", "method": {"name": "r²SCAN", "program": "The DFT code and BoltzTraP2 26.3.1", "known_error": "In our tests on 28 metals, its plasma frequencies missed the measured ones by 13% in the median and were mostly too high, most of all in the magnets Fe and FeSn, at 1.7 and 2.6 times the measured."}, "notes": ["BoltzTraP2 interpolated the bands from 826 irreducible k-points. The sums over the Fermi surface are at 300 K, without spin–orbit coupling. The plasma frequency is Drude's, unscreened. All electrons are taken to have one mean free path λ, which isn't calculated. Correlations that make electrons heavier are left out."], "structure": {"cell": {"a": 12.775, "b": 3.758, "c": 7.937, "beta": 109.98}, "sites": [["Ni", "4i", 0.1552, 0, 0.588], ["Ni", "4i", 0.4943, 0, 0.8318], ["Au", "4i", 0.3065, 0, 0.9067], ["Si", "2a", 0, 0, 0], ["Si", "4i", 0.0051, 0, 0.3352], ["Si", "4i", 0.3345, 0, 0.5755], ["Si", "4i", 0.3468, 0, 0.2421]], "relaxed_in": "r²SCAN", "starting_structure": "a calculated one from the Materials Project"}, "values": {"plasma_frequency_eV": 4.04, "rms_fermi_velocity_1e5_m_per_s": 8.04, "resistivity_times_mean_free_path_1e-16_ohm_m2": 25.2, "lowest_plasma_frequency_eV": 2.49, "highest_plasma_frequency_eV": 5.77, "resistivity_times_mean_free_path_along_best_axis_1e-16_ohm_m2": 12.7, "resistivity_times_mean_free_path_along_worst_axis_1e-16_ohm_m2": 59.1}, "ground_state": {"method": "r²SCAN", "program": "dft", "energy_above_hull_meV_per_atom": 0, "magnetic_order": "none"}, "notes_on_the_results": {"notes": ["The plasma frequency is 5.77 eV along b, 3.10 at 28° from c and 2.49 at 28° from the normal to the bc plane, with a root mean square of 4.04.", "The resistivity times λ is 12.7 × 10⁻¹⁶ Ω m² along b, 42.7 at 31° from c and 59.1 at 31° from the normal to the bc plane, with a harmonic mean of 25.2."]}, "run_times": {"this_property": ["r²SCAN single point with band energies, 5 runs (13 atoms, 288 k-points): from 13 s (bands at 320 k-points) to 29 s (bands at 826 k-points) on 16 vCPUs (AMD EPYC), summing to 89 s.", "BoltzTraP2, band interpolation and Boltzmann transport, 3 runs (13 atoms): from 6 s (5 bands, 121 irreducible k-points) to 8 s (6 bands, 826 irreducible k-points) on 4 vCPUs (Intel Xeon), summing to 21 s.", "Together these used 25 vCPU-minutes."]}}